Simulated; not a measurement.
{"formula": "Y3NTe3", "space_group": "P2_1/c", "property": "pair of antisites", "of": {"defect": "Te and Y on each other's sites", "ends_as": "another defect, in which an exchanged atom lies far from the site that it was given", "charge": 0}, "method": {"name": "r²SCAN+rVV10 supercell, relaxed in a fixed cell", "program": "dft", "known_error": "It wasn't checked against measurement; in our tests larger cells changed it by up to 0.52 eV, and may change it by more where the two atoms aren't neighbours or leave their sites."}, "notes": ["Two nearby atoms of unlike elements, from among Te and Y, were exchanged in a supercell of 84 atoms that repeats every 11.9 Å, and all atoms were relaxed in the fixed cell.", "Only the neutral defect was calculated, though in a crystal with a gap a charged one may cost less.", "An element's sites are numbered in the order in which the structure lists them.", "The values leave out spin–orbit coupling.", "The remaining notes are on the crystal's structure and ground state.", "The gap in r²SCAN+rVV10 is typically 20 to 30% too narrow, by our tests.", "With spin–orbit coupling a gap in r²SCAN+rVV10 is usually too narrow, so it needn't be nearer the real one than the gap without."], "caution": "The crystal's structure or ground state is in some doubt; see the notes after the results.", "values": {"energy_to_exchange_two_nearby_atoms_eV": 5.64}, "structure": {"cell": {"a": 8.086, "b": 11.914, "c": 8.629, "beta": 108.86}, "sites": [["Y", "4e", 0.1028, 0.0236, 0.3622], ["Y", "4e", 0.2668, 0.7095, 0.1547], ["Y", "4e", 0.3391, 0.0882, 0.7952], ["N", "4e", 0.1734, 0.5349, 0.1238], ["Te", "4e", 0.0083, 0.234, 0.6871], ["Te", "4e", 0.2757, 0.5202, 0.5862], ["Te", "4e", 0.4536, 0.1916, 0.517]], "relaxed_in": "r²SCAN+rVV10", "starting_structure": "a calculated one from the Materials Project"}, "ground_state": {"method": "r²SCAN+rVV10", "program": "dft", "energy_above_hull_meV_per_atom": 0, "magnetic_order": "none"}, "notes_on_the_results": {"notes": ["The cheapest pair that stays exchanged is Te1–Y2 (3.08 Å), whose exchange takes 5.64 eV.", "The exchanged Y ends 1.7 Å and the exchanged Te ends 1.5 Å from the site that it was given, so the energy is that of what the swap turns into, and not of a plain pair of antisites. The distances that shorten by 0.4 Å or more, to under 3.6 Å, are 1 Te–Y from 4.33 to 2.93 Å, 2 Te–Y from 3.72 to 3.05 Å, 1 Y–Y from 4.01 to 3.53 Å, 1 N–Y from 3.53 to 2.48 Å, 1 Te–Y from 3.99 to 3.12 Å and 3 Te–Y from 4.34 to 3.53 Å. In all, 2 Y, 2 Te and 1 N move by 0.7 to 1.7 Å.", "The crystal's gap in r²SCAN+rVV10 is 1.44 eV, and the swap leaves 2.0 electrons in it, about 0.5 eV above the valence band.", "A learned potential (PET-OMat) gave DFT its first guesses. It also pushed the atoms around this pair to look for other minima, and the lowest that it reached in that way led DFT to the same energy as another starting structure. Also relaxed: Te1–Y3 (3.07 Å), 0.40 eV higher; Te1–Y2 (3.04 Å), 0.88 eV higher; Te3–Y2 (5.26 Å), 0.93 eV higher; Te1–Y1 (3.23 Å), 1.12 eV higher; Te1–Y3 (5.38 Å) from a pushed guess, 1.20 eV higher. Te2–Y3 (3.01 Å), Te3–Y3 (3.20 Å), Te3–Y2 (3.08 Å), Te2–Y3 (3.06 Å), Te3–Y2 (3.22 Å), Te1–Y1 (3.19 Å) and Te2–Y2 (3.28 Å) don't count, since on relaxing one of the two atoms goes back to its own site. But the exchange of Te3–Y2 (3.08 Å) then leaves another defect, with an atom of Y 2.9 Å from the nearest Y site. That takes only about 3.7 eV, on the relaxation's k-points and with no further check, so the crystal may disorder more easily than its swap suggests. Further pairs were relaxed only with that potential, which puts Te3–Y2 (5.53 Å), Te2–Y1 (3.17 Å), Te1–Y3 (5.10 Å) and 9 more higher, though it can misrank them, but can't rule out Te3–Y3 (3.09 Å).", "The remaining notes are on the crystal's structure and ground state.", "The ground state's band edges weren't searched for again with spin–orbit coupling, so its gap with that may be too wide."]}, "run_times": {"this_property": ["The learned potential PET-OMat, relaxations of a supercell with an antisite pair, 2 runs (84 atoms): 81 s (12 defect positions) and 2.3 min (14 defect positions) on 16 vCPUs.", "r²SCAN+rVV10 relaxation in a fixed cell, 26 runs (84 atoms, 4 k-points): from 76 s (6 steps) to 7.4 min (29 steps) on 16 vCPUs (Intel Xeon), summing to 2.0 h.", "r²SCAN+rVV10 single point, 33 runs: from 19 s (28 atoms, 24 k-points) to 7.9 min (84 atoms, 4 k-points, spin-polarised) on 16 vCPUs (Intel Xeon), summing to 92 min.", "r²SCAN+rVV10 single point (28 atoms, 12 k-points): 39 s on 4 vCPUs (Intel Xeon).", "Together these used 57 vCPU-hours.", "Its runs, timed or not, include those on the perfect crystal."]}}